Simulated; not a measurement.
{"formula": "TiVC2", "space_group": "P6_3/mmc", "property": "plasma frequency and Fermi velocity", "method": {"name": "r²SCAN", "program": "The DFT code and BoltzTraP2 26.3.1", "known_error": "In our tests on 28 metals, its plasma frequencies missed the measured ones by 13% in the median and were mostly too high, most of all in the magnets Fe and FeSn, at 1.7 and 2.6 times the measured."}, "notes": ["BoltzTraP2 interpolated the bands from 1408 irreducible k-points. The sums over the Fermi surface are at 300 K, without spin–orbit coupling. The plasma frequency is Drude's, unscreened. All electrons are taken to have one mean free path λ, which isn't calculated. Correlations that make electrons heavier are left out.", "These are the figures of the magnetic order that is given, and can change much with that order."], "caution": "The crystal's structure or ground state is in some doubt; see the notes after the results.", "values": {"plasma_frequency_eV": 3.56, "rms_fermi_velocity_1e5_m_per_s": 3.01, "resistivity_times_mean_free_path_1e-16_ohm_m2": 13.7, "lowest_plasma_frequency_eV": 3.36, "highest_plasma_frequency_eV": 3.94, "resistivity_times_mean_free_path_along_best_axis_1e-16_ohm_m2": 13.6, "resistivity_times_mean_free_path_along_worst_axis_1e-16_ohm_m2": 13.9, "spin_polarisation_of_current_percent": -30}, "structure": {"cell": {"a": 2.995, "c": 9.782}, "sites": [["Ti", "2a", 0, 0, 0], ["V", "2c", "1/3", "2/3", 0.25], ["C", "4f", "1/3", "2/3", 0.6289]], "relaxed_in": "r²SCAN", "starting_structure": "a calculated one from the Alexandria database"}, "ground_state": {"method": "r²SCAN", "program": "dft", "energy_above_hull_meV_per_atom": 85, "magnetic_order": "ferromagnetic"}, "notes_on_the_results": {"notes": ["The plasma frequency is 3.36 eV in the ab plane and 3.94 along c, with a root mean square of 3.56.", "The resistivity times λ is 13.6 × 10⁻¹⁶ Ω m² in the ab plane and 13.9 along c, with a harmonic mean of 13.7.", "The mean plasma frequency is 2.10 eV for the majority spin and 2.88 eV for the minority spin, which add in squares. In these sums the two spins have 0.36 and 0.15 states per eV and atom, with root-mean-square velocities of 2.12 and 4.45 × 10⁵ m/s. With one relaxation time, the current's spin polarisation is 30%, in favour of the minority spin.", "The remaining notes are on the crystal's structure and ground state.", "Another structure of this formula, one from the Materials Project in space group R-3m, lies 61 meV per atom below the crystal.", "DFT often gives a metal weak moments that the real one lacks, so this one's may not be real."]}, "run_times": {"this_property": ["r²SCAN single point with band energies, 8 runs (8 atoms, 1,734 k-points, spin-polarised): from 9 s (bands at 90 k-points) to 18 s (bands at 704 k-points) on 16 vCPUs (AMD EPYC), summing to 1.7 min.", "BoltzTraP2, band interpolation and Boltzmann transport, 4 runs (8 atoms, 7 bands): from 5 s (90 irreducible k-points) to 17 s (1,408 irreducible k-points) on 4 vCPUs (Intel Xeon), summing to 34 s.", "Together these used 29 vCPU-minutes."]}}